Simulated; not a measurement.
{"formula": "KBa2AcF8", "space_group": "I-4m2", "property": "band gap", "method": {"name": "HSE06, without phonons or spin–orbit coupling, but for the values that name the coupling", "program": "dft"}, "notes": ["The change that spin–orbit coupling makes to the gap is from HSE06 made self-consistent with it.", "Coordinates of k are in the reciprocal axes of the conventional cell."], "structure": {"cell": {"a": 6.111, "c": 12.278}, "sites": [["K", "2a", 0, 0, 0], ["Ba", "2b", 0, 0, 0.5], ["Ba", "2c", 0, 0.5, 0.25], ["Ac", "2d", 0, 0.5, 0.75], ["F", "16j", 0.2348, 0.2555, 0.6324]], "relaxed_in": "r²SCAN", "starting_structure": "a calculated one from the Alexandria database"}, "values": {"band_gap_eV": 8.73, "gap_type": "indirect", "valence_top_at": "zone-boundary point k = (0.5, 0.5, 0)", "conduction_bottom_at": "Γ", "least_direct_gap_eV": 8.79, "least_direct_gap_at": "Γ", "band_gap_with_spin_orbit_eV": 8.57, "least_direct_gap_with_spin_orbit_eV": 8.63}, "ground_state": {"method": "r²SCAN", "program": "dft", "energy_above_hull_meV_per_atom": 9, "band_gap_eV": 7.38, "band_gap_with_spin_orbit_eV": 7.28, "magnetic_order": "none"}, "notes_on_the_results": {"on_the_method": {"known_error": "In our tests on 19 halides to which it gave over 6 eV, HSE06 was 2 eV narrower than the measured gap on average."}}, "run_times": {"this_property": ["HSE06 single point with band energies (12 atoms, 3×3×3 k-mesh, bands at 6 k-points): 28 s on 16 vCPUs (Intel Xeon).", "HSE06 single point (12 atoms, 16 k-points): 7 s on 16 vCPUs (AMD EPYC).", "HSE06+SOC single point (12 atoms, 16 k-points): 2.0 min on 32 vCPUs (Intel Xeon).", "Together these used 72 vCPU-minutes."]}}